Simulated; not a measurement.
{"formula": "LaY2Cu2Al7", "space_group": "R-3m", "property": "phonon-limited electrical resistivity", "method": {"name": "Harmonic phonons and their coupling to the electrons by linear response in r²SCAN, without spin–orbit coupling, and then the Boltzmann equation, whose result our own script scales to the converged plasma energy", "program": "dft", "known_error": "In our tests it gave 0.35 to 1.6 times the measured resistivities of 37 compounds, and typically 0.85 times."}, "notes": ["La and Y are ordered here on sites with like surroundings, over which a real sample may mix them at random. The resistivity is the ordered model's. Scattering by disorder is left out, and can far outweigh the phonons', so the disordered alloy's may be many times higher.", "The mesh of phonons stands for a supercell 11 Å wide. The electrons' smearing of 0.4 eV, with which the phonons were calculated, can hide a weak charge-density wave. For the sums over the Fermi surface, the phonons and their coupling were interpolated onto a much denser mesh.", "The resistivity that is given without an axis is the inverse of the conductivity's mean over directions, the mean free path is a mean too, and the plasma energy a root mean square.", "In our tests on 20 superconductors, λ in r²SCAN was typically 1.5 times the value inferred from experiment."], "caution": "Some of these results are doubtful; see the notes after them.", "structure": {"cell": {"a": 5.531, "c": 25.616}, "sites": [["La", "3a", 0, 0, 0], ["Y", "6c", 0, 0, 0.1421], ["Cu", "6c", 0, 0, 0.3354], ["Al", "3b", 0, 0, 0.5], ["Al", "18h", 0.1637, 0.8363, 0.254]], "relaxed_in": "r²SCAN", "starting_structure": "a calculated one from the Open Quantum Materials Database"}, "values": {"resistivity_300K_microohm_cm": 24, "resistivity_by_axis_300K_microohm_cm": {"a": 22, "c": 29}, "resistivity_rise_300K_percent_per_K": 0.38, "resistivity_77K_microohm_cm": 3.0, "resistivity_of_8nm_wire_along_best_of_three_axes_300K_microohm_cm": 40, "current_weighted_mean_free_path_300K_nm": 9.0, "drude_lifetime_300K_fs": 15, "electronic_thermal_conductivity_by_wiedemann_franz_300K_W_per_m_K": 31, "plasma_energy_eV": 3.8, "plasma_energy_by_axis_eV": {"a": 4.0, "c": 3.4}, "root_mean_square_fermi_speed_1e6_m_per_s": 0.48, "states_of_both_spins_at_fermi_level_per_eV_per_atom": 0.45, "electron_phonon_coupling_lambda": 0.29, "transport_electron_phonon_coupling": 0.3, "phonon_energy_below_which_half_of_the_transport_coupling_lies_meV": 19, "phonon_energy_below_which_half_of_the_resistivity_at_77K_lies_meV": 16}, "ground_state": {"method": "r²SCAN", "program": "dft", "energy_above_hull_meV_per_atom": 0, "magnetic_order": "none"}, "notes_on_the_results": {"notes": ["In μΩ cm, the resistivity is 1207 times the transport coupling, λ_tr, over the square of the plasma energy in eV, times 0.93 for how fully 300 K excites the phonons, and times 0.99 for the rest: the current favours the states that scatter least, and the bands change within kT of the Fermi level. The rise with temperature and the value at 77 K are by Ziman's formula, which at 77 K lay 10 to 80% above the full Boltzmann equation in our tests.", "The wire is a square one along a, the best of three directions at right angles, whose walls scatter every electron diffusely. Wires in other directions may differ: in our two tests on cubic metals, they gave up to 7% more in NiAl, and about twice as much in ReO₃.", "The mean free path isn't scaled to the converged plasma energy, and its convergence with the mesh for the Fermi surface wasn't checked. With an eighth of the points on the mesh for the Fermi surface, the resistivity comes out 1% lower, and the wire's differs by 1%. The full mesh's density of states is within 3% of the converged one. The phonons' own mesh wasn't refined."]}, "run_times": {"this_property": ["r²SCAN single point, 2 runs (12 atoms): 12 s (49 k-points) and 25 s (500 k-points) on 4 vCPUs (Intel Xeon).", "r²SCAN relaxation (12 atoms, 196 k-points, 2 steps): 7 s on 16 vCPUs (Intel Xeon).", "r²SCAN DFPT electron–phonon coupling with its ground state, Boltzmann resistivity and Eliashberg equations (12 atoms, 6×6×6 k-mesh, 2×2×2 q-mesh, 16×16×16 fine k- and q-mesh): 22 min on 60 vCPUs (Intel Xeon).", "Together these used 22 vCPU-hours."]}}